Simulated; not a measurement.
{"formula": "Mg2Sc3VS8", "space_group": "R-3m", "property": "orbital make-up of the electronic states", "method": {"name": "r²SCAN, with Löwdin's projections of the states", "program": "our DFT code", "known_error": "In our tests on 61 crystals, our DFT code and VASP agreed within 0.05 eV on a centre and 1 point on a share nine times in ten, but another choice of orbitals often changes a share by 10 to 60% of itself, and typically moves a centre by 0.1 eV, or by 0.3 for an early metal's d and 0.7 for a metal's p."}, "notes": ["Our DFT code projects the states on free atoms' orbitals, made orthogonal by Löwdin's method, and our own script averages over energy, so counts and shares are approximate.", "A shell's centre is the mean energy of the middle 80% of its filled states, over all its element's atoms, and its marks are the means around their 10% and 90% points. Its count includes its share of the bonds, so a formally empty shell has one too.", "Energies are from the valence-band top, and states are counted down to −17 eV. A shell may have gaps between its marks, so its centre is a mean and needn't be a level. Weight in a distant band can pull a mark far out, and the centre too.", "The shares of the highest filled and the lowest empty state are means over any states that are degenerate with them. Those within 0.3 eV can differ, since a flatter band nearby can outweigh that state.", "The rest of the states lies in shells that aren't named, such as most elements' outer s, or in no orbital, as between the atoms. Most metals' empty p shells aren't projected on, so their neighbours' counts and shares take in part of that weight.", "The d shell of Sc is wide enough to take in part of the neighbours' states, so its weight in the filled states can be too high.", "The remaining notes are on the crystal's structure and ground state.", "r²SCAN can choose the wrong magnetic order, or give one to a crystal that really has none."], "caution": "The crystal's structure or ground state is in some doubt; see the notes after the results.", "values": {"filled_shells": {"Sc 3d": {"electrons_per_atom": 1.6, "centre_eV": null, "lower_mark_eV": null, "upper_mark_eV": -1.6}, "V 3d": {"electrons_per_atom": 3.5, "centre_eV": -1.62, "lower_mark_eV": -4.5, "upper_mark_eV": -0.1}, "S 3p": {"electrons_per_atom": 5.0, "centre_eV": -2.55, "lower_mark_eV": -4.1, "upper_mark_eV": -1.2}}, "shares_within_0.3_eV_of_the_valence_band_top_percent": {"V 3d": 70, "S 3p": 25, "Sc 3d": 2, "the rest": 3}, "shares_within_0.3_eV_of_the_conduction_band_bottom_percent": {"V 3d": 79, "S 3p": 12, "Sc 3d": 5, "the rest": 3}, "shares_of_the_highest_filled_state_percent": {"V 3d": 63, "S 3p": 33, "Sc 3d": 2, "the rest": 2}, "shares_of_the_lowest_empty_state_percent": {"V 3d": 76, "Sc 3d": 13, "S 3p": 7, "the rest": 4}}, "structure": {"cell": {"a": 7.487, "c": 18.202}, "sites": [["Mg", "6c", 0, 0, 0.3749], ["Sc", "9d", 0.5, 0, 0.5], ["V", "3a", 0, 0, 0], ["S", "6c", 0, 0, 0.2422], ["S", "18h", 0.1532, 0.8468, 0.0825]], "relaxed_in": "r²SCAN", "starting_structure": "a calculated one from the Materials Project"}, "ground_state": {"method": "r²SCAN", "program": "our DFT code", "energy_above_hull_meV_per_atom": 25, "magnetic_order": "antiferromagnetic"}, "notes_on_the_results": {"notes": ["Part of Sc 3d lies far down, among the s bands, which pull its lower mark down to −9.8 eV, and can pull its centre too, which comes out at −3.09 eV, so neither is given as a value.", "The remaining notes are on the crystal's structure and ground state.", "In its magnetic order, a distortion strains the crystal by up to 0.4% and shifts atoms by up to 0.01 Å, which is averaged out in the structure that is given.", "Without a U, the gap in r²SCAN of a compound with moments on an open d shell can be several times too narrow."]}, "run_times": {"this_property": ["Our DFT code, r²SCAN single point with density of states (28 atoms, 48 k-points, 384-point k-mesh for the density of states, spin-polarised): 2.2 min on 16 vCPUs (AMD EPYC)."]}}